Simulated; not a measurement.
{"formula": "LaHfTaIr2", "space_group": "I-4m2", "property": "Mössbauer parameters", "of": {"nucleus": "193Ir"}, "method": {"name": "r²SCAN", "program": "dft", "known_error": "These runs use's own PAW data, which differ from the ground state's."}, "notes": ["Spin–orbit coupling is left out, which can move the gradients at and beside Hf, Ta and Ir. In our tests it moved some heavy elements' by next to nothing, and Bi's in Bi₂Se₃ by over half."], "structure": {"cell": {"a": 4.496, "c": 10.759}, "sites": [["La", "2a", 0, 0, 0], ["Hf", "2c", 0, 0.5, 0.25], ["Ta", "2d", 0, 0.5, 0.75], ["Ir", "4e", 0, 0, 0.3758]], "relaxed_in": "r²SCAN", "starting_structure": "a calculated one from the Alexandria database"}, "values": {"sites": {"Ir": {"isomer_shift_mm_per_s": 2.62, "quadrupole_splitting_mm_per_s": -3.42, "Vzz_1e21_V_per_m2": -21.7, "asymmetry": 0.37, "Vzz_axis": "along c (towards a neighbouring Ir)"}}}, "ground_state": {"method": "r²SCAN", "program": "dft", "energy_above_hull_meV_per_atom": 9, "magnetic_order": "none"}, "notes_on_the_results": {"notes": ["The parameters are for atoms at rest. Velocities are for the γ ray of 73 keV. The splitting has the sign of eQVzz, for the ground level's tabulated quadrupole moment Q of +751 mb (Stone, IAEA, INDC(NDS)-0833, 2021).", "By Löwdin's projections in the DFT code, Ir's d orbitals hold 7.93 electrons, and dxy + dx²−y² − (dxz + dyz)/2 − dz² is −0.01, with z along the axis of Vzz. These counts move charge from anions to cations, so they compare only between sites with like neighbours, and to about 0.03 electron. A positive imbalance makes Vzz more positive, but uneven p orbitals, which aren't counted, often outweigh it.", "The isomer shift is against Ir metal, from the density at the nucleus by a straight line that is fitted to the measured shifts of 7 sites. So few sites make the known error itself unsure, and five of them are complex ions, which we calculated in salts of our own choice."]}, "run_times": {"this_property": ["r²SCAN single point with electric field gradients (5 atoms, 3,888 k-points): 2.9 min on 4 vCPUs (Intel Xeon).", "r²SCAN single point with electric field gradients on a coarser k-mesh as a check (5 atoms, 1,600 k-points): 64 s on 4 vCPUs (Intel Xeon).", "r²SCAN single point (5 atoms, 864 k-points): 28 s on 4 vCPUs (AMD EPYC).", "Together these used 18 vCPU-minutes."]}}